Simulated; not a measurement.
{"formula": "GeTe", "space_group": "Pnma", "property": "core-level shift in X-ray photoemission", "of": {"line": "Te 3d", "reference": "NiTe₂, in space group 164"}, "method": {"name": "r²SCAN without spin–orbit coupling, with a core electron taken out of one atom in a supercell of 64 atoms, and the valence electrons relaxed (ΔSCF). Our own script subtracts the reference crystal's result", "program": "VASP 6.6.1, with our DFT code and pydefect 0.10.1 for a charged supercell's images", "known_error": "In our tests on 31 lines of mostly covalent crystals with a gap and no oxygen or halogen, it missed the measured shifts by 0.3 eV on average, usually too high, and by about 0.9 in diamond, AlN and ZnS, while in ionic oxides most shifts were about 1 eV too high."}, "notes": ["The hole leaves the supercell charged. The screening part includes a correction of +0.10 eV for its periodic images, with the electrons' permittivity of 13.0 to 21.7 that our DFT code gives in r²SCAN.", "Counted from the valence band's top, as the known error's measurements of such crystals are too, a shift tells as much of that top as of the atom's charge. Counted from the Fermi level, as most spectra are, the line would lie higher by up to that top's real distance from the conduction band. The top is r²SCAN's, whose error differs between kinds of state, so a small shift between two crystals with unlike tops may be the functional's.", "If the valence band's top is mainly of the p states of Te, spin–orbit coupling would raise it, and the shift with it, by tenths of an eV.", "A positive shift is a higher binding energy than the reference's. The initial-state part is from the level's depth in the ground state, and the screening part is positive where the hole is screened less well than in the reference. Satellites, vibrations and surfaces are left out.", "The level's depth is from the crystal's own cell, and the screening part from two runs of the supercell with the same settings, with the hole and without. There the hole's atom is a species of its own, and the others may have softer PAW files.", "The reference was calculated at its measured structure."], "caution": "The crystal's structure or ground state is in some doubt; see the notes after the results.", "values": {"binding_energy_from_the_valence_band_top_eV": 572.74, "binding_energy_shift_eV": 0.12, "initial_state_part_eV": -0.44, "screening_part_eV": 0.56, "counted_from": "the valence band's top", "reference_counted_from": "the Fermi level"}, "structure": {"cell": {"a": 11.815, "b": 4.14, "c": 4.635}, "sites": [["Ge", "4c", 0.1299, 0.25, 0.0945], ["Te", "4c", 0.358, 0.25, 0.9925]], "relaxed_in": "r²SCAN+rVV10", "starting_structure": "a calculated one from the Materials Project"}, "ground_state": {"method": "r²SCAN+rVV10", "program": "our DFT code", "energy_above_hull_meV_per_atom": 57, "magnetic_order": "none"}, "notes_on_the_results": {"notes": ["The remaining notes are on the crystal's structure and ground state.", "Started from a learned potential's guess instead, DFT relaxes the crystal into another form, with space group Pnma and 26.71 Å³ per atom, which is 15 meV per atom lower.", "The crystal lies 57 meV per atom above another structure of this formula, one from Alexandria in space group R-3m.", "Another structure of this formula, one from the Materials Project in space group R3m, lies 32 meV per atom below the crystal.", "In r²SCAN+rVV10, a gap as narrow as this crystal's is often half the real one, or less."]}, "run_times": {"this_property": ["Our DFT code, r²SCAN DFPT permittivity and Born charges with their ground state (8 atoms, 168 k-points, further k-points of its own for the field's response): 68 s on 16 vCPUs (AMD EPYC).", "pydefect, image-charge correction: 2 s on 4 vCPUs (AMD EPYC).", "Its runs, timed or not, include those on its reference."]}}